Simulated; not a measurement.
{"material": "amorphous Ni₆₇Ir₂₂Ta₁₁", "nominal_atomic_percent": {"Ir": 22.0, "Ni": 67.0, "Ta": 11.0}, "how_its_cells_were_made": "The learned potential PET-MAD-S 1.6 cooled 6 melts of about 99 atoms (starting temperature 1900 to 2200 K) at 15 to 17 K/ps, with its pressure corrected to DFT's, to 45% of their starting temperature, and then to 300 K in a few ps. VASP, in r²SCAN at one k-point, without spin, then relaxed each glass's atoms and volume at 0 K. So fast a quench leaves more disorder than a real glass has, and the composition may really crystallise or unmix.", "cell": "Number 3 of 5. One cell's values scatter about the glass's.", "atoms_in_the_cell": {"Ir": 23, "Ni": 69, "Ta": 11}, "structure": {"method": "A learned potential's quench, relaxed in r²SCAN by VASP.", "cubic_cell_side_angstrom": 10.811, "positions_angstrom": {"Ir": [[10.8, 7.54, 1.13], [2.84, 10.57, 0.38], [3.22, 2.25, 5.05], [6.21, 0.7, 2.67], [3.57, 3.03, 0.41], [4.89, 9.62, 9.84], [5.42, 6.62, 6.45], [2.82, 10.11, 8.22], [5.15, 9.13, 7.21], [3.31, 7.88, 3.5], [6.06, 5.71, 0.21], [6.73, 2.8, 6.85], [1.84, 5.88, 0.19], [9.26, 10.69, 9.19], [0.99, 7.3, 7.23], [4.2, 10.57, 4.35], [9.3, 8.18, 7.87], [8.33, 3.97, 8.7], [8.1, 6.42, 9.55], [6.03, 3.01, 1.48], [8.75, 4.75, 3.31], [3.95, 5.27, 1.82], [3.42, 7.38, 8.21]], "Ni": [[9.68, 6.87, 5.71], [2.48, 3.18, 9.04], [4.65, 4.19, 5.96], [6.43, 5.1, 2.64], [9.68, 2.43, 3.94], [2.46, 3.86, 6.78], [9.32, 9.18, 2.04], [5.88, 3.26, 9.87], [5.62, 1.72, 5.0], [5.46, 8.33, 4.64], [7.93, 1.96, 10.15], [9.92, 5.65, 7.82], [3.0, 6.09, 6.13], [6.74, 4.75, 5.09], [9.0, 10.26, 6.56], [0.96, 3.49, 10.7], [7.11, 8.99, 2.69], [8.51, 0.21, 3.36], [8.26, 1.4, 5.41], [5.23, 0.97, 0.39], [6.03, 4.9, 8.1], [1.14, 1.0, 9.41], [7.36, 8.42, 6.32], [9.01, 8.96, 4.47], [0.1, 0.67, 7.13], [0.49, 2.63, 5.76], [2.09, 8.38, 9.98], [4.76, 3.56, 3.56], [1.9, 3.88, 2.1], [3.73, 1.59, 2.48], [7.77, 6.08, 6.99], [5.8, 7.24, 8.97], [2.18, 8.42, 1.49], [0.52, 9.48, 8.41], [6.58, 8.22, 0.32], [1.7, 6.27, 2.63], [1.27, 2.07, 3.56], [1.53, 5.34, 8.57], [1.15, 6.97, 4.78], [10.52, 5.19, 1.58], [6.81, 10.21, 4.7], [4.5, 2.94, 7.9], [6.82, 0.15, 6.81], [10.25, 5.05, 10.06], [10.45, 0.58, 2.23], [0.6, 5.03, 6.16], [10.54, 0.31, 4.64], [8.97, 8.5, 10.52], [4.71, 5.96, 4.2], [4.38, 0.69, 6.79], [5.53, 7.22, 2.28], [9.97, 6.88, 3.35], [8.3, 1.94, 1.75], [8.26, 6.8, 1.56], [3.72, 1.25, 9.38], [1.52, 1.61, 1.15], [2.62, 4.59, 4.35], [10.12, 1.63, 0.01], [1.89, 0.17, 5.58], [0.5, 8.86, 3.41], [0.23, 9.14, 5.84], [8.77, 1.71, 7.68], [2.26, 1.62, 7.36], [4.07, 7.38, 0.21], [0.3, 4.5, 3.89], [7.26, 2.84, 3.74], [10.46, 2.99, 1.87], [0.03, 7.25, 9.54], [7.23, 9.26, 8.89]], "Ta": [[2.03, 10.59, 2.99], [3.98, 5.13, 9.53], [9.03, 3.99, 5.9], [0.25, 10.03, 0.25], [2.86, 8.72, 5.86], [7.69, 10.54, 0.57], [4.76, 9.53, 1.82], [7.49, 6.92, 4.22], [8.23, 4.26, 0.6], [0.04, 3.1, 8.29], [6.15, 0.93, 8.85]]}}, "density": {"method": "The volume that VASP's r²SCAN gave after the learned potential's quench.", "known_error": "Against 31 measured amorphous metals it was 3% high on average, and its root-mean-square error in a change was 9%.", "g_per_cm3": 13.7}, "resistivity": {"method": "Calculated by the Kubo–Greenwood formula, in r²SCAN without spin, by our plane-wave PAW DFT code, at 500 eV on a shifted 3×3×3 mesh. The formula's delta function is broadened to a half-width of 0.1 eV at 1/e of its height. The conductivity is averaged over the axes. The structure is VASP's relaxed one, with no thermal motion, so the temperature enters only by the Fermi function. Spin–orbit coupling, localisation beyond the cell, and a real sample's impurities, voids and surfaces are left out.", "known_error": "It narrowly missed our bar on 93 measured amorphous metals with under 40% of Mn, Fe and Co. It was about 10% low on average, and the root-mean-square error of the logarithm was 26% (32% among films), against 53% for one constant. By a split made afterwards, the 71 that are based on transition metals give 21% against 28%, with 83% of clearly different pairs in the right order, where our bar is 85%. All ten that measure over 300 µΩ cm came out at 0.4 to 0.7 of that. Only one of the 93 held nitrogen, and none was a boride or phosphide of an early transition metal.", "cautions": ["Some of these results are doubtful; see the notes after them."], "at_300_k_microohm_cm": 99.8, "at_other_broadenings_microohm_cm": {"0.05 eV": 103.0, "0.2 eV": 102.0, "0.4 eV": 105.0}, "notes_on_the_results": {"cautions": ["Among the 16 checked alloys that were calculated at under 100 µΩ cm, one constant did nearly as well as this method (27% against 24%), and so good a conductor can need a larger cell."]}}, "density_of_states": {"method": "Our sums over the same levels, in r²SCAN without spin, by our plane-wave PAW DFT code, each broadened by exp(−x²/s²) with s = 0.15 eV, and counting both spins.", "known_error": "It wasn't checked against measurements. A measured Sommerfeld coefficient is larger than the bare one, by the electrons' coupling to vibrations and spins.", "at_the_fermi_level_per_ev_and_atom": 1.3}, "run_times": ["r²SCAN ground state and Kubo–Greenwood sums in our DFT code (103 atoms): 292 s on 16 vCPUs (AMD EPYC)."]}